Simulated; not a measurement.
{"formula": "FeNi8B2", "space_group": "C2/m", "property": "orbital make-up of the electronic states", "method": {"name": "r²SCAN, with Löwdin's projections of the states", "program": "our DFT code", "known_error": "In our tests on 61 crystals, our DFT code and VASP agreed within 0.05 eV on a centre and 1 point on a share nine times in ten, but another choice of orbitals often changes a share by 10 to 60% of itself, and typically moves a centre by 0.1 eV, or by 0.3 for an early metal's d and 0.7 for a metal's p."}, "notes": ["Our DFT code projects the states on free atoms' orbitals, made orthogonal by Löwdin's method, and our own script averages over energy, so counts and shares are approximate.", "A shell's centre is the mean energy of the middle 80% of its filled states, over all its element's atoms, and its marks are the means around their 10% and 90% points. Its count includes its share of the bonds, so a formally empty shell has one too.", "Energies are from the Fermi level, and states are counted down to −12 eV, or −17 for B 2p. A shell may have gaps between its marks, so its centre is a mean and needn't be a level. Weight in a distant band can pull a mark far out, and the centre too.", "Densities of states are of both spins, and are converged to about 5%, except beside narrow peaks and in dips. Those at the Fermi level are averaged over about 0.1 eV, so beside a steep edge they take in its tail.", "The rest of the states lies in shells that aren't named, such as most elements' outer s, or in no orbital, as between the atoms. Most metals' empty p shells aren't projected on, so their neighbours' counts and shares take in part of that weight.", "The remaining notes are on the crystal's structure and ground state.", "r²SCAN puts the magnetic metals Cr, Fe and Co too low in energy beside many of their compounds, so one that has been made can seem unstable, most of all where that element is among its competing phases.", "r²SCAN can give a metal moments that are too large, or that the real one lacks, and can choose the wrong order."], "structure": {"cell": {"a": 6.287, "b": 9.275, "c": 3.862, "beta": 104.67}, "sites": [["Fe", "2a", 0, 0, 0], ["Ni", "4g", 0, 0.2517, 0], ["Ni", "4i", 0.3918, 0, 0.2003], ["Ni", "8j", 0.1987, 0.1299, 0.5844], ["B", "4h", 0, 0.3162, 0.5]], "relaxed_in": "r²SCAN", "starting_structure": "a calculated one from the Alexandria database"}, "values": {"filled_shells": {"Fe 3d": {"electrons_per_atom": 6.5, "centre_eV": -3.61, "lower_mark_eV": -5.1, "upper_mark_eV": -1.2}, "Ni 3d": {"electrons_per_atom": 8.8, "centre_eV": -2.09, "lower_mark_eV": -4.2, "upper_mark_eV": -0.6}, "B 2p": {"electrons_per_atom": 2.8, "centre_eV": -4.73, "lower_mark_eV": -6.7, "upper_mark_eV": -1.9}}, "states_at_the_fermi_level_per_eV_per_atom": 0.69, "mean_states_per_eV_per_atom_in_ranges_from_the_fermi_level": {"−1.5 to 0 eV": 1.74, "−0.3 to 0 eV": 1.01, "0 to 0.3 eV": 0.52, "0 to 1.5 eV": 0.53}, "shares_at_the_fermi_level_percent": {"Ni 3d": 82, "Fe 3d": 5, "B 2p": 4, "the rest": 9}, "states_at_the_fermi_level_per_eV_per_atom_of_its_element": {"Fe 3d": 0.35, "Ni 3d": 0.78, "B 2p": 0.16}}, "ground_state": {"method": "r²SCAN", "program": "our DFT code", "energy_above_hull_meV_per_atom": 106, "magnetic_order": "antiferromagnetic"}, "notes_on_the_results": {"notes": ["Within 1.5 eV of the Fermi level the density of states, per eV and atom and averaged over about 0.1 eV, is highest (2.32) at −0.75 eV. Within 1.5 eV of the Fermi level it is lowest (0.45) at +0.55 eV."]}, "run_times": {"this_property": ["Our DFT code, r²SCAN single point with density of states (22 atoms, 240 k-points, 1,386-point k-mesh for the density of states, spin-polarised): 4.6 min on 16 vCPUs (Intel Xeon)."]}}